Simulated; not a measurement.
{"material": "amorphous Sb₂₂Ge₂₀Se₅₈", "family": "selector and phase-change alloys", "design": {"base": "Se", "second": "Ge", "second_percent": 20, "third": "Sb", "third_percent": 22, "fourth": null, "fourth_percent": 0}, "nominal_atomic_percent": {"Ge": 20.0, "Sb": 22.0, "Se": 58.0}, "method": "One cell of this glass, which learned potentials quenched from the melt and DFT then relaxed. One cell's values scatter about the glass's. The melts were cooled under a load, which was chosen to bring six trial glasses near their measured densities. So fast a quench leaves more disorder than a real glass has, and the composition may really crystallise or unmix. VASP then calculated the cells in r²SCAN+rVV10 at one k-point, without spin. A learned potential proposes how the ions follow a strain or a field, and directions in which it slides are pinned. That can leave one cell's modulus a fifth too high. The moduli are Voigt's averages, an upper bound. Neighbours are counted within 0.4 Å of the sum of their covalent radii but not across four-membered rings, and their means are over the atoms. The mean bond length averages each kind of bond's median. The formation energy is from the elements' crystals and molecules, with no correction. The electrons' responses are plain r²SCAN's. The spectrum is of independent electrons on a finer mesh, with the empty bands raised by HSE06's shift. Tauc's line is fitted where α is 100,000 to 400,000 per cm. The index is at 1550 nm, from that spectrum alone. The index leaves out the defects' absorption, below the Tauc gap or under 0.25 eV in r²SCAN. A nearly gapless cell's index can be a fifth from the others'.", "check_against_measurements": {"summary": "Against measurements on chalcogenide films and glasses, this method's mean error, and its root-mean-square error in a change, were: density 3% low and 4% (32 cases, and 1 with no value); Young's modulus 14% low and 20% (32 cases); index 7% high and 11% (18 cases); dielectric constant κ 4% high and 24% (8 cases, and 2 with no value); Tauc gap 22% low and 29% (27 cases). Over amorphous materials of all sorts, they were 1% high and 2% for 50 bond lengths, and 1% high and 13% for 53 coordination numbers. Between like materials the Tauc gap did no better than predicting no change. There were too few cases to judge dielectric constant κ. No formation energy or thermal conductivity was compared.", "properties": {"density": {"bar": "met", "least_change_taken_as_resolved": "10%"}, "Young's modulus": {"bar": "missed, with an error in a change of 20%, against a bar of 13% and 44% for predicting no change", "least_change_taken_as_resolved": "22%"}, "refractive index": {"bar": "missed, with an error in a change of 11%, against a bar of 3.5% and 22% for predicting no change", "least_change_taken_as_resolved": "13%"}, "mean bond length": {"bar": "missed, with an error in a change of 2.7% among films, against a bar of 2% and 22% for predicting no change", "least_change_taken_as_resolved": "4%"}, "mean coordination number": {"bar": "missed, with an error in a change of 13% (15% among films), against a bar of 10% and 69% for predicting no change", "least_change_taken_as_resolved": "17%"}}, "failed": {"Tauc gap, between like materials": "an error in a change of 29%, against a bar of 9% and 24% for predicting no change"}}, "atoms_in_the_cell": {"Ge": 20, "Sb": 22, "Se": 58}, "density_g_per_cm3": 4.857, "youngs_modulus_gpa": 18.478, "mean_coordination": 2.66, "mean_bond_length_angstrom": 2.53, "formation_energy_ev_per_atom": -0.177, "static_dielectric_constant": 19.956, "refractive_index": 3.162, "tauc_gap_ev": 1.354, "bulk_modulus_gpa": 16.863, "shear_modulus_gpa": 7.013, "electronic_dielectric_constant": 9.425, "hse06_gap_between_levels_at_gamma_ev": 0.956, "failures": [], "structure_from_the_learned_potential": {"cubic_cell_side_angstrom": 14.31, "positions_angstrom": {"Ge": [[6.164, 11.142, 8.433], [3.401, 0.723, 4.89], [0.6, 0.652, 6.159], [8.926, 3.324, 6.375], [6.973, 0.575, 3.927], [6.877, 0.58, 8.718], [12.866, 3.402, 14.018], [1.217, 5.599, 10.241], [6.575, 2.462, 11.11], [8.711, 10.185, 6.957], [9.905, 9.333, 0.728], [8.654, 12.688, 0.436], [1.421, 9.163, 8.675], [13.798, 10.597, 10.833], [0.423, 7.276, 7.221], [8.627, 0.951, 6.99], [11.107, 7.916, 8.488], [0.693, 13.805, 12.061], [10.57, 4.598, 3.275], [4.664, 13.195, 11.83]], "Sb": [[12.986, 6.978, 1.397], [6.647, 7.911, 3.647], [1.474, 4.345, 2.331], [13.045, 3.59, 7.046], [1.747, 10.63, 13.564], [8.545, 9.156, 11.464], [4.794, 9.46, 10.136], [11.969, 12.484, 13.473], [11.269, 2.893, 9.242], [12.228, 12.043, 7.002], [12.693, 6.875, 12.056], [12.108, 9.039, 3.963], [9.689, 1.85, 0.166], [3.411, 8.825, 5.621], [2.872, 2.182, 10.408], [3.076, 7.699, 1.562], [5.774, 9.959, 14.26], [5.99, 6.073, 12.583], [5.797, 12.967, 2.458], [2.584, 1.427, 0.433], [5.947, 4.112, 3.66], [0.165, 12.107, 3.808]], "Se": [[10.066, 7.943, 2.765], [8.501, 11.504, 8.95], [7.797, 2.507, 2.793], [10.182, 14.02, 1.6], [12.351, 6.773, 6.792], [7.468, 5.026, 5.618], [2.344, 13.328, 6.198], [5.502, 1.47, 5.655], [0.869, 1.864, 12.192], [10.619, 0.53, 8.147], [0.614, 12.997, 0.005], [11.825, 10.177, 9.069], [4.957, 6.801, 5.273], [6.615, 7.456, 10.324], [2.39, 12.936, 10.698], [11.598, 1.606, 12.756], [9.258, 4.325, 8.485], [13.013, 5.386, 3.417], [10.98, 2.972, 5.197], [0.85, 5.876, 0.268], [3.827, 8.312, 13.387], [12.921, 13.116, 11.003], [12.665, 9.979, 12.94], [8.294, 10.848, 1.892], [13.532, 4.605, 11.099], [10.527, 6.811, 10.558], [11.27, 5.75, 13.994], [6.526, 10.889, 11.813], [4.73, 9.493, 2.697], [11.488, 2.764, 1.81], [5.688, 2.71, 8.908], [3.397, 14.107, 2.677], [7.781, 4.209, 12.133], [1.251, 9.566, 1.603], [8.074, 7.88, 13.709], [3.555, 7.944, 8.127], [9.496, 12.099, 12.59], [6.59, 5.989, 1.886], [3.913, 12.002, 14.15], [3.71, 3.665, 1.003], [10.419, 10.911, 5.363], [3.154, 4.66, 11.253], [13.074, 14.126, 4.824], [14.139, 10.635, 5.964], [1.302, 5.099, 7.933], [5.08, 13.276, 8.627], [1.176, 7.926, 10.784], [7.964, 0.585, 10.876], [1.273, 7.439, 4.956], [1.823, 2.474, 5.185], [8.945, 7.887, 7.442], [4.604, 1.636, 12.333], [14.214, 1.362, 8.251], [8.693, 13.799, 5.164], [0.42, 2.018, 1.696], [6.666, 13.986, 0.195], [6.491, 10.503, 6.096], [12.327, 11.232, 2.551]]}}, "structure_relaxed_by_dft": {"cubic_cell_side_angstrom": 14.388, "positions_angstrom": {"Ge": [[6.242, 11.296, 8.522], [3.426, 0.674, 4.946], [0.671, 0.5, 6.418], [8.918, 3.377, 6.568], [6.937, 0.8, 3.873], [6.899, 0.541, 8.775], [12.813, 3.368, 14.046], [0.976, 5.457, 10.202], [6.724, 2.588, 11.105], [8.909, 10.565, 7.126], [10.153, 9.667, 0.526], [8.658, 12.757, 0.296], [0.513, 8.942, 8.481], [13.87, 10.917, 10.624], [0.183, 6.836, 7.079], [8.599, 0.935, 6.975], [11.653, 8.419, 8.502], [0.927, 13.824, 12.291], [10.603, 4.624, 2.894], [4.875, 13.023, 12.367]], "Sb": [[12.823, 7.389, 1.534], [6.588, 8.147, 3.88], [1.447, 4.333, 2.363], [12.933, 3.623, 6.453], [1.737, 10.618, 13.694], [9.098, 9.083, 11.341], [5.097, 9.511, 10.306], [12.154, 12.547, 13.605], [11.753, 2.569, 8.918], [12.451, 12.326, 7.228], [12.466, 6.602, 12.367], [12.357, 8.999, 3.889], [9.797, 1.807, 0.208], [2.959, 8.861, 5.432], [3.011, 2.262, 10.47], [2.798, 7.528, 1.432], [5.763, 9.588, 0.078], [6.045, 6.138, 12.469], [5.872, 13.148, 2.477], [2.784, 1.524, 0.399], [5.897, 4.395, 3.866], [0.189, 12.174, 3.91]], "Se": [[10.269, 8.058, 2.517], [8.493, 11.851, 9.107], [7.646, 2.779, 2.763], [10.113, 14.011, 1.632], [12.289, 6.105, 6.856], [7.379, 5.061, 5.97], [2.468, 13.285, 6.193], [5.497, 1.536, 5.661], [1.114, 1.823, 12.377], [10.661, 0.337, 8.004], [0.757, 13.052, 0.152], [11.612, 10.839, 9.456], [4.91, 7.114, 5.581], [6.874, 7.517, 10.349], [2.519, 12.675, 11.047], [11.636, 1.413, 12.841], [9.618, 4.103, 8.683], [12.945, 5.416, 3.234], [10.78, 3.041, 5.031], [0.831, 5.936, 0.354], [3.545, 8.208, 13.436], [13.179, 13.377, 11.232], [13.012, 10.126, 12.867], [8.121, 10.86, 1.601], [13.346, 4.49, 11.066], [10.655, 7.069, 10.465], [10.938, 5.091, 13.819], [6.498, 10.928, 11.989], [4.757, 9.559, 2.668], [11.634, 2.567, 1.872], [5.787, 2.732, 8.892], [3.472, 14.179, 2.71], [7.885, 4.358, 12.145], [1.186, 9.581, 1.669], [8.756, 8.008, 13.635], [2.954, 8.836, 8.005], [9.681, 12.24, 12.598], [6.654, 6.199, 2.119], [4.063, 11.747, 0.144], [3.772, 3.79, 1.083], [10.545, 11.426, 5.654], [2.989, 4.746, 11.251], [13.238, 14.214, 4.96], [14.339, 10.713, 6.079], [1.276, 4.834, 7.933], [5.062, 13.37, 8.819], [0.729, 7.766, 10.672], [8.098, 0.659, 10.859], [1.067, 7.136, 4.849], [1.836, 2.357, 5.396], [9.3, 8.312, 7.601], [4.784, 1.824, 12.332], [14.368, 0.728, 8.578], [8.695, 14.066, 4.987], [0.586, 1.959, 1.702], [6.68, 14.138, 0.142], [6.69, 10.766, 6.202], [12.43, 11.323, 2.66]]}}, "run_times": ["melt and quench on a learned NEP in LAMMPS, and an anneal on PET-MAD-S 1.6, 6 runs (100 atoms): 842 to 868 s each on 4 vCPUs (AMD EPYC).", "r²SCAN+rVV10 relaxation in VASP, 6 runs (100 atoms): 907 to 1,807 s each on 16 vCPUs (AMD EPYC, Intel Xeon).", "r²SCAN response to a field in VASP, 4 runs (100 atoms): 1,344 to 3,340 s each on 16 vCPUs (AMD EPYC, Intel Xeon).", "r²SCAN+rVV10 force constants in VASP, 3 runs (100 atoms): 449 to 836 s each on 16 vCPUs (AMD EPYC, Intel Xeon).", "r²SCAN+rVV10 elastic constants in VASP, 6 runs (100 atoms): 702 to 1,166 s each on 16 vCPUs (Intel Xeon).", "HSE06 levels in VASP, 4 runs (100 atoms): 146 to 180 s each on 16 vCPUs (Intel Xeon).", "r²SCAN optical spectrum in VASP, 4 runs (100 atoms): 351 to 635 s each on 16 vCPUs (AMD EPYC, Intel Xeon)."]}